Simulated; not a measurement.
{"formula": "Bi2ZnF12", "space_group": "P-1", "property": "spin–orbit splittings at the band edges", "method": {"name": "r²SCAN with spin–orbit coupling", "program": "dft", "known_error": "In our tests on 11 semiconductors with no atom heavier than tellurium, r²SCAN's split-off energies were typically 5% under the measured ones (in Carrier and Wei, arXiv:cond-mat/0403409), while its gaps are usually too narrow, and its spin splittings have had only one test against measurement (Sakano et al., arXiv:1205.3005)."}, "notes": ["The bands, and so the gap, were made self-consistent with spin–orbit coupling, with no atom moved.", "The crystal has an inversion, which with time reversal keeps every level twofold, so no band's spins are split.", "Coordinates of k are in the reciprocal axes of the conventional cell.", "The remaining notes are on the crystal's structure and ground state.", "The gap of a halide in r²SCAN+rVV10 is typically 25 to 35% too narrow, by our tests."], "structure": {"cell": {"a": 4.99, "b": 5.457, "c": 8.587, "alpha": 74.2, "beta": 89.67, "gamma": 63.41}, "sites": [["Bi", "2i", 0.2636, 0.518, 0.7262], ["Zn", "1a", 0, 0, 0], ["F", "2i", 0.0074, 0.2577, 0.127], ["F", "2i", 0.0521, 0.2469, 0.4632], ["F", "2i", 0.0594, 0.2593, 0.8004], ["F", "2i", 0.4497, 0.7513, 0.0583], ["F", "2i", 0.4444, 0.7496, 0.38], ["F", "2i", 0.4662, 0.7589, 0.7134]], "relaxed_in": "r²SCAN+rVV10", "starting_structure": "a guess, made by putting other elements into another crystal's structure, and relaxing or resizing it with learned potentials"}, "values": {"r²SCAN_gap_without_the_coupling_eV": 2.78, "r²SCAN_gap_with_the_coupling_eV": 2.8, "valence_top_at": "zone-boundary point k = (0, 0, 0.5)", "conduction_bottom_at": "Γ", "valence_spin_splitting_meV": 0, "valence_spin_splitting_coefficient_α_eV_Å": 0, "conduction_spin_splitting_meV": 0, "conduction_spin_splitting_coefficient_α_eV_Å": 0}, "ground_state": {"method": "r²SCAN+rVV10", "program": "dft", "energy_above_hull_meV_per_atom": 0, "magnetic_order": "none"}, "notes_on_the_results": {"notes": ["Without the coupling, neither edge is a threefold level that lies clear of the other bands, so no split-off energy is given."]}, "run_times": {"this_property": ["r²SCAN single point (15 atoms, 48 k-points): 11 s on 4 vCPUs (AMD EPYC).", "r²SCAN single point (15 atoms, 224 k-points): 11 s on 16 vCPUs (AMD EPYC).", "r²SCAN single point with band energies (15 atoms, 48 k-points, bands at 192 k-points): 13 s on 16 vCPUs (AMD EPYC).", "r²SCAN single point with band energies (15 atoms, 48 k-points, bands at 37 k-points): 14 s on 4 vCPUs (AMD EPYC).", "r²SCAN+SOC single point with band energies (15 atoms, 48 k-points, with a search for the band edges over many further k-points): 15 s on 16 vCPUs (AMD EPYC).", "Together these used 12 vCPU-minutes."]}}